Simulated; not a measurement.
{"material": "amorphous Ga₀.₈Si₀.₂O₁.₁₆N₀.₂₉ on monolayer MoTe₂", "family": "amorphous insulators on monolayer channels", "design": {"channel": "MoTe2", "host": "Ga", "guest": "Si", "share": 0.2, "nitrogen": 0.2}, "what": "one periodic stack of amorphous Ga₀.₈Si₀.₂O₁.₁₆N₀.₂₉ and monolayer MoTe₂, with two interfaces", "formula": "Ga56Mo12H8N22O83Si14Te24", "method": "A stack is periodic, with one perfect trigonal prismatic sheet of 12 formula units between the two faces of a film of the insulator. The film was melted and quenched alone by the learned potential PET-MAD, with every mass set to 25 u, and four hydrogens on each face, which extra anions balance (two H₂O in an oxide). Restraints kept it within 21 Å, the anions apart, and each hydrogen on an anion near its face. That potential, with D3's dispersion, laid the sheet on the film and set the stack's height. Then r²SCAN+rVV10 relaxed its atoms for up to about eight steps at Γ, and r²SCAN at one other k-point lined up the sheet and the film's middle by the potentials at their atoms. The insulator's edges are medians over 6 cells of the glass alone, which PET-MAD quenched and r²SCAN relaxed. They are from PBE0 with 1/ε∞ of exact exchange, in one snapshot of PET-MAD's zero-point and 300 K vibrations. The sheet is cut from the 2H crystal, as r²SCAN+rVV10 relaxes that. Its edges are the free sheet's in HSE06, each moved as spin–orbit coupling moves r²SCAN's. The code is our DFT code, but for the crystal, the spin–orbit shifts and the glass's ε∞, which are VASP's.", "check_against_measurements": {"summary": "This method failed its check, against 20 barriers for holes by photoemission on MoS₂ and WS₂ of one or more layers. A change of insulator was 1.31 eV off (root mean square), where 0.5 was allowed and predicting no change gives 1.28. The values were 1.0 eV off, and the worst, one each of TiO₂ and ZnO, 2.5 eV. Three changes of channel on silica were 0.95 eV off, against 0.57. Six conduction edges by internal photoemission were from 0.4 eV too low to 1.4 eV too high. These figures are from before hydrogen was tethered to the anions in the melt. The channel's gap, which the barrier for electrons subtracts, is unchecked, as are the density, the permittivity and the bonds.", "properties": {}}, "caveats": ["The barriers rest on the dipoles of the film's faces, which the potential and the assumed amount of hydrogen set, and the standard errors leave that out. The potential feels no long-range field, and nothing keeps a film unpolarised. So a stack's barriers are for the film's middle, between faces whose own can differ by 2 eV. An insulator that is grown on a sheet may meet it quite differently, and its screening of the sheet's gap isn't included.", "A stack has a gap if r²SCAN gives it over 0.3 eV at its one k-point. The others are averaged in, and the mean is unsound if they are the majority.", "By our own rule, a cell is partly crystallised if its cations' strongest Bragg peak is over half a perfect crystal's. Glassy ones have 0.15 to 0.4 of it, and some lie between.", "The hybrid's gaps of these glasses can miss those of real films by about 2 eV either way. Silica's is 9.9 eV against a measured 8.9 (Afanas'ev and Stesmans, 2000).", "The quick quench leaves defects in some films, such as molecules of water, or silicon with under four anions."], "this_stack": {"electron_barrier_ev": -0.409, "hole_barrier_ev": 3.386, "r2scan_gap_at_one_k_point_ev": 0.876}, "mean_of_all_stacks": {"electron_barrier_ev": -0.237, "hole_barrier_ev": 3.215, "percent_with_a_gap": 93.75}, "partly_crystallised": false, "strongest_bragg_peak_of_the_cations": 0.152, "closest_pair_across_without_hydrogen": {"atoms": "Te–O", "angstrom": 2.9}, "hydrogens_on_no_anion": 0, "oxygens_with_two_or_more_hydrogens": 1, "silicons_with_under_four_anions": 0, "quench_ps": 15.0, "structure_from_learned_potential": {"lattice_angstrom": [[12.271, 0.0, 0.0], [-6.135, 10.627, 0.0], [0.0, 0.0, 27.381]], "sites_fractional": [["Mo", 0.1629, 0.6335, 0.0723], ["Te", 0.8282, 0.2993, 0.0044], ["Te", 0.8268, 0.2995, 0.1363], ["Mo", 0.329, 0.967, 0.0685], ["Te", 0.9971, 0.629, 0.0061], ["Te", 0.9928, 0.6335, 0.1364], ["Mo", 0.1608, 0.134, 0.0689], ["Te", 0.8246, 0.798, 0.0043], ["Te", 0.8279, 0.7992, 0.1356], ["Mo", 0.3272, 0.4659, 0.0712], ["Te", 0.9932, 0.1339, 0.0041], ["Te", 0.9961, 0.1325, 0.136], ["Mo", 0.4946, 0.8001, 0.0712], ["Te", 0.1607, 0.4668, 0.0059], ["Te", 0.1609, 0.4656, 0.1372], ["Mo", 0.4949, 0.3004, 0.0692], ["Te", 0.1592, 0.9653, 0.0032], ["Te", 0.1585, 0.9631, 0.1317], ["Mo", 0.6611, 0.6326, 0.0706], ["Te", 0.3282, 0.3014, 0.0039], ["Te", 0.3281, 0.2982, 0.1356], ["Mo", 0.829, 0.9669, 0.0703], ["Te", 0.4935, 0.6323, 0.006], ["Te", 0.4947, 0.633, 0.1365], ["Mo", 0.661, 0.1337, 0.0702], ["Te", 0.3279, 0.7973, 0.0048], ["Te", 0.3294, 0.8038, 0.1365], ["Mo", 0.8276, 0.4655, 0.0706], ["Te", 0.4961, 0.1344, 0.0031], ["Te", 0.4934, 0.1339, 0.1351], ["Mo", 0.9912, 0.7964, 0.0688], ["Te", 0.6631, 0.4676, 0.0041], ["Te", 0.6604, 0.4658, 0.1356], ["Mo", 0.9941, 0.2994, 0.0711], ["Te", 0.6611, 0.9656, 0.0048], ["Te", 0.6626, 0.9678, 0.1358], ["N", 0.2937, 0.5392, 0.4221], ["O", 0.7161, 0.3413, 0.3124], ["O", 0.5866, 0.3794, 0.2436], ["Si", 0.7276, 0.238, 0.3446], ["O", 0.2812, 0.8938, 0.7127], ["O", 0.0446, 0.9241, 0.6968], ["N", 0.0779, 0.3981, 0.7792], ["N", 0.301, 0.1499, 0.5398], ["O", 0.0452, 0.2718, 0.3635], ["O", 0.4578, 0.8691, 0.374], ["N", 0.5837, 0.564, 0.4447], ["O", 0.3178, 0.3501, 0.3208], ["Ga", 0.5131, 0.6998, 0.6721], ["Ga", 0.8269, 0.8289, 0.3238], ["Si", 0.9064, 0.6874, 0.3968], ["O", 0.7015, 0.2733, 0.6175], ["O", 0.4975, 0.467, 0.8538], ["O", 0.8093, 0.1871, 0.317], ["O", 0.253, 0.6748, 0.7487], ["Ga", 0.5048, 0.7356, 0.5634], ["O", 0.1522, 0.9108, 0.8773], ["O", 0.9303, 0.6855, 0.9128], ["O", 0.0637, 0.671, 0.2694], ["O", 0.8826, 0.9168, 0.6341], ["Ga", 0.1172, 0.5707, 0.7827], ["Ga", 0.7971, 0.1599, 0.8432], ["Ga", 0.4102, 0.5164, 0.46], ["Si", 0.9478, 0.6293, 0.6261], ["Ga", 0.6793, 0.6959, 0.7531], ["O", 0.8863, 0.327, 0.5397], ["N", 0.5692, 0.4435, 0.3406], ["Si", 0.4205, 0.3161, 0.344], ["O", 0.4931, 0.3717, 0.7661], ["O", 0.1702, 0.5105, 0.5258], ["Ga", 0.181, 0.5609, 0.4609], ["N", 0.6928, 0.0648, 0.7129], ["O", 0.7577, 0.9323, 0.3197], ["Si", 0.6633, 0.4343, 0.2954], ["O", 0.6592, 0.9507, 0.4191], ["Ga", 0.1668, 0.9798, 0.5584], ["Ga", 0.2084, 0.1969, 0.4919], ["O", 0.5899, 0.3122, 0.8453], ["Ga", 0.2633, 0.4756, 0.6344], ["O", 0.2794, 0.7328, 0.6511], ["O", 0.0058, 0.6021, 0.5779], ["Ga", 0.9539, 0.2433, 0.6421], ["O", 0.1604, 0.0863, 0.6209], ["O", 0.2603, 0.4369, 0.6976], ["Ga", 0.8456, 0.4132, 0.4496], ["O", 0.8197, 0.1067, 0.4812], ["O", 0.8829, 0.3221, 0.6856], ["O", 0.4429, 0.2339, 0.6501], ["O", 0.6626, 0.1035, 0.8822], ["O", 0.4654, 0.8371, 0.7122], ["O", 0.9963, 0.898, 0.5372], ["Ga", 0.0676, 0.0105, 0.2722], ["O", 0.0109, 0.446, 0.4425], ["Si", 0.8024, 0.0042, 0.4415], ["Ga", 0.0314, 0.4705, 0.5671], ["Si", 0.4833, 0.3403, 0.8283], ["Ga", 0.1756, 0.8165, 0.8335], ["Ga", 0.992, 0.8462, 0.8963], ["Ga", 0.6463, 0.1595, 0.7518], ["O", 0.8086, 0.0376, 0.8046], ["N", 0.9334, 0.8493, 0.2728], ["N", 0.8006, 0.6634, 0.726], ["Ga", 0.3471, 0.853, 0.603], ["O", 0.1859, 0.0489, 0.3313], ["O", 0.0405, 0.4874, 0.3286], ["O", 0.352, 0.2201, 0.8444], ["O", 0.1684, 0.3663, 0.8842], ["Ga", 0.193, 0.3741, 0.5463], ["O", 0.6751, 0.3185, 0.7087], ["Si", 0.3118, 0.7742, 0.7072], ["O", 0.84, 0.4978, 0.6483], ["Ga", 0.2097, 0.4022, 0.8207], ["N", 0.1311, 0.064, 0.4492], ["O", 0.5386, 0.1535, 0.5558], ["Ga", 0.7618, 0.9476, 0.6016], ["Ga", 0.0577, 0.9308, 0.7669], ["Ga", 0.4026, 0.0825, 0.5101], ["O", 0.3011, 0.3722, 0.4955], ["O", 0.0232, 0.1282, 0.292], ["O", 0.3299, 0.9096, 0.8055], ["N", 0.7965, 0.7175, 0.3732], ["O", 0.6282, 0.6974, 0.8151], ["O", 0.1519, 0.4091, 0.2718], ["Ga", 0.82, 0.0313, 0.7367], ["Si", 0.3424, 0.9998, 0.7614], ["O", 0.495, 0.0005, 0.6441], ["O", 0.8719, 0.4095, 0.8871], ["O", 0.8759, 0.71, 0.6167], ["Ga", 0.3919, 0.466, 0.745], ["Si", 0.7776, 0.3567, 0.6653], ["Si", 0.3024, 0.0756, 0.2922], ["N", 0.5304, 0.6029, 0.7157], ["O", 0.4957, 0.0689, 0.4643], ["N", 0.6914, 0.8061, 0.5604], ["O", 0.2372, 0.7072, 0.3383], ["O", 0.4154, 0.6267, 0.6176], ["Si", 0.5758, 0.9563, 0.68], ["Ga", 0.7536, 0.3748, 0.8395], ["Ga", 0.8941, 0.1089, 0.3366], ["O", 0.934, 0.1712, 0.8784], ["Ga", 0.1535, 0.8746, 0.6676], ["Ga", 0.9331, 0.6997, 0.2712], ["O", 0.8197, 0.3138, 0.3927], ["O", 0.3712, 0.5491, 0.8064], ["Ga", 0.1811, 0.8394, 0.4527], ["O", 0.047, 0.7076, 0.6685], ["O", 0.7681, 0.6592, 0.5133], ["O", 0.7822, 0.8684, 0.7251], ["O", 0.3027, 0.3688, 0.597], ["O", 0.194, 0.7062, 0.4437], ["Ga", 0.7125, 0.2861, 0.5448], ["Ga", 0.613, 0.859, 0.3577], ["O", 0.2687, 0.9448, 0.3998], ["O", 0.0745, 0.2139, 0.5255], ["Ga", 0.0286, 0.0545, 0.6599], ["Ga", 0.6608, 0.7198, 0.4905], ["Ga", 0.2204, 0.1626, 0.8038], ["Ga", 0.9092, 0.1818, 0.5356], ["Ga", 0.3153, 0.2271, 0.6027], ["O", 0.367, 0.2444, 0.3964], ["O", 0.005, 0.7972, 0.4367], ["Ga", 0.9836, 0.9226, 0.4686], ["N", 0.7174, 0.3818, 0.4931], ["O", 0.5956, 0.128, 0.3645], ["N", 0.4812, 0.1206, 0.747], ["O", 0.4231, 0.2088, 0.3075], ["Ga", 0.8346, 0.7755, 0.5642], ["Ga", 0.9171, 0.3609, 0.7557], ["O", 0.4382, 0.8385, 0.5571], ["N", 0.8466, 0.1196, 0.5976], ["Ga", 0.5472, 0.0187, 0.4147], ["N", 0.7768, 0.2626, 0.7952], ["O", 0.7797, 0.5695, 0.2801], ["Ga", 0.3753, 0.6623, 0.3772], ["O", 0.4867, 0.6568, 0.5049], ["Ga", 0.5271, 0.1568, 0.6219], ["Ga", 0.9489, 0.5767, 0.8747], ["O", 0.1124, 0.6433, 0.8428], ["Ga", 0.5028, 0.269, 0.7188], ["O", 0.8311, 0.5536, 0.4259], ["O", 0.2441, 0.9216, 0.511], ["N", 0.2251, 0.084, 0.2423], ["O", 0.9702, 0.5311, 0.748], ["Si", 0.0872, 0.6353, 0.324], ["Ga", 0.8991, 0.629, 0.7644], ["O", 0.0038, 0.6787, 0.3577], ["N", 0.529, 0.6877, 0.3542], ["O", 0.8112, 0.8832, 0.4656], ["N", 0.048, 0.0512, 0.8014], ["Ga", 0.1532, 0.2833, 0.3154], ["Ga", 0.9943, 0.3792, 0.3807], ["O", 0.4794, 0.6578, 0.8909], ["Ga", 0.2331, 0.0809, 0.397], ["N", 0.9888, 0.1607, 0.6977], ["O", 0.6169, 0.8691, 0.6471], ["O", 0.0497, 0.7835, 0.7837], ["Si", 0.4998, 0.5981, 0.841], ["O", 0.898, 0.9182, 0.8951], ["O", 0.8983, 0.0447, 0.397], ["O", 0.3361, 0.965, 0.294], ["Ga", 0.9286, 0.0285, 0.8463], ["Ga", 0.6925, 0.5124, 0.4738], ["O", 0.2399, 0.047, 0.7599], ["Ga", 0.8596, 0.7938, 0.6818], ["N", 0.2479, 0.3107, 0.7734], ["Ga", 0.3218, 0.8802, 0.3491], ["N", 0.093, 0.3911, 0.61], ["O", 0.2391, 0.9208, 0.6087], ["Ga", 0.6135, 0.5958, 0.3748], ["Ga", 0.1226, 0.3018, 0.7319], ["O", 0.8321, 0.5477, 0.8226], ["H", 0.2374, 0.4751, 0.2659], ["H", 0.51, 0.3006, 0.2488], ["H", 0.1061, 0.4464, 0.2907], ["H", 0.2361, 0.0529, 0.2096], ["H", 0.5347, 0.7474, 0.8933], ["H", 0.6807, 0.0838, 0.9142], ["H", 0.0155, 0.2484, 0.8842], ["H", 0.2344, 0.3645, 0.9027]]}, "structure_after_r2scan": {"lattice_angstrom": [[12.271, 0.0, 0.0], [-6.135, 10.627, 0.0], [0.0, 0.0, 27.381]], "sites_fractional": [["Mo", 0.103, 0.5754, 0.069], ["Te", 0.7703, 0.2354, 0.0017], ["Te", 0.7665, 0.233, 0.1362], ["Mo", 0.2751, 0.9019, 0.0662], ["Te", 0.9333, 0.5634, 0.0031], ["Te", 0.934, 0.568, 0.1355], ["Mo", 0.1024, 0.0785, 0.0677], ["Te", 0.7684, 0.7341, 0.0003], ["Te", 0.768, 0.7329, 0.135], ["Mo", 0.2736, 0.4026, 0.0678], ["Te", 0.9347, 0.0713, 0.0018], ["Te", 0.9365, 0.0682, 0.1357], ["Mo", 0.4302, 0.7302, 0.0674], ["Te", 0.0997, 0.4018, 0.0051], ["Te", 0.1034, 0.4034, 0.1324], ["Mo", 0.4296, 0.2296, 0.0662], ["Te", 0.0979, 0.9033, 0.0053], ["Te", 0.1012, 0.9013, 0.1292], ["Mo", 0.6028, 0.574, 0.0673], ["Te", 0.2686, 0.2376, 0.0001], ["Te", 0.2713, 0.2386, 0.1337], ["Mo", 0.7767, 0.901, 0.0682], ["Te", 0.4346, 0.5671, 0.0013], ["Te", 0.4362, 0.5694, 0.1341], ["Mo", 0.603, 0.0737, 0.0679], ["Te", 0.2677, 0.7332, 0.0004], ["Te", 0.2712, 0.7387, 0.1344], ["Mo", 0.7728, 0.3987, 0.0691], ["Te", 0.4378, 0.0688, 0.9997], ["Te", 0.4347, 0.0686, 0.1332], ["Mo", 0.9263, 0.7262, 0.0676], ["Te", 0.6042, 0.402, 0.0032], ["Te", 0.5998, 0.4005, 0.1306], ["Mo", 0.929, 0.2297, 0.0696], ["Te", 0.6046, 0.9018, 0.0042], ["Te", 0.6031, 0.9011, 0.1313], ["N", 0.3039, 0.553, 0.4231], ["O", 0.7277, 0.3558, 0.3168], ["O", 0.607, 0.397, 0.2455], ["Si", 0.7386, 0.2504, 0.3474], ["O", 0.2941, 0.9056, 0.7124], ["O", 0.058, 0.9379, 0.6973], ["N", 0.0925, 0.4088, 0.7785], ["N", 0.3123, 0.1664, 0.5401], ["O", 0.0561, 0.2864, 0.3631], ["O", 0.4687, 0.8824, 0.3759], ["N", 0.5947, 0.5782, 0.4461], ["O", 0.3258, 0.3647, 0.3205], ["Ga", 0.5258, 0.7164, 0.6736], ["Ga", 0.8351, 0.839, 0.3242], ["Si", 0.917, 0.7012, 0.3985], ["O", 0.7132, 0.2877, 0.6188], ["O", 0.5111, 0.4811, 0.854], ["O", 0.8172, 0.1979, 0.3185], ["O", 0.2648, 0.6786, 0.7431], ["Ga", 0.5171, 0.7512, 0.5645], ["O", 0.1739, 0.9396, 0.8687], ["O", 0.9899, 0.7096, 0.9141], ["O", 0.0772, 0.6869, 0.2719], ["O", 0.8958, 0.931, 0.6341], ["Ga", 0.1336, 0.5822, 0.7806], ["Ga", 0.8069, 0.1664, 0.8434], ["Ga", 0.4219, 0.5324, 0.4608], ["Si", 0.9584, 0.6422, 0.6272], ["Ga", 0.6926, 0.7092, 0.7537], ["O", 0.8981, 0.3419, 0.5407], ["N", 0.577, 0.4557, 0.3416], ["Si", 0.4277, 0.3285, 0.343], ["O", 0.507, 0.3868, 0.7661], ["O", 0.1822, 0.5249, 0.5272], ["Ga", 0.1937, 0.5767, 0.4624], ["N", 0.7043, 0.0763, 0.714], ["O", 0.7688, 0.9451, 0.3214], ["Si", 0.6761, 0.4486, 0.2983], ["O", 0.6709, 0.9651, 0.4207], ["Ga", 0.1775, 0.9973, 0.5595], ["Ga", 0.2196, 0.2124, 0.4918], ["O", 0.6075, 0.3288, 0.8431], ["Ga", 0.276, 0.4908, 0.6352], ["O", 0.2884, 0.7483, 0.6483], ["O", 0.0143, 0.6137, 0.5786], ["Ga", 0.966, 0.2566, 0.6432], ["O", 0.1715, 0.1043, 0.6203], ["O", 0.2743, 0.4461, 0.6974], ["Ga", 0.8563, 0.4264, 0.451], ["O", 0.8306, 0.1207, 0.4826], ["O", 0.8945, 0.3344, 0.6862], ["O", 0.4523, 0.2464, 0.6513], ["O", 0.66, 0.1055, 0.8748], ["O", 0.4762, 0.8463, 0.7096], ["O", 0.007, 0.9133, 0.5383], ["Ga", 0.0752, 0.0195, 0.2719], ["O", 0.0236, 0.4647, 0.4438], ["Si", 0.8144, 0.0192, 0.4427], ["Ga", 0.0435, 0.4844, 0.5686], ["Si", 0.4982, 0.3551, 0.8285], ["Ga", 0.192, 0.8273, 0.8334], ["Ga", 0.0281, 0.8689, 0.9026], ["Ga", 0.6594, 0.1727, 0.753], ["O", 0.8195, 0.0439, 0.8053], ["N", 0.9404, 0.8592, 0.2732], ["N", 0.8177, 0.6805, 0.7284], ["Ga", 0.3581, 0.8706, 0.6015], ["O", 0.1947, 0.0578, 0.331], ["O", 0.0476, 0.501, 0.3307], ["O", 0.368, 0.234, 0.8444], ["O", 0.1792, 0.371, 0.8833], ["Ga", 0.2061, 0.3892, 0.5469], ["O", 0.6875, 0.332, 0.7101], ["Si", 0.3224, 0.7857, 0.7045], ["O", 0.8517, 0.5118, 0.6503], ["Ga", 0.2232, 0.4119, 0.8206], ["N", 0.1418, 0.0779, 0.4497], ["O", 0.5483, 0.1713, 0.5573], ["Ga", 0.7753, 0.9626, 0.6023], ["Ga", 0.0725, 0.9417, 0.7692], ["Ga", 0.4129, 0.0985, 0.5115], ["O", 0.3131, 0.3873, 0.4957], ["O", 0.0335, 0.138, 0.2931], ["O", 0.346, 0.9159, 0.8038], ["N", 0.8074, 0.7324, 0.3753], ["O", 0.64, 0.7112, 0.8152], ["O", 0.1351, 0.4048, 0.2701], ["Ga", 0.8319, 0.0426, 0.7377], ["Si", 0.3564, 0.01, 0.7618], ["O", 0.5079, 0.0154, 0.6444], ["O", 0.8913, 0.4186, 0.8859], ["O", 0.886, 0.7225, 0.6178], ["Ga", 0.4055, 0.4789, 0.7452], ["Si", 0.7898, 0.3704, 0.6669], ["Si", 0.3112, 0.0846, 0.2916], ["N", 0.5447, 0.6167, 0.7158], ["O", 0.5068, 0.0802, 0.4673], ["N", 0.7035, 0.8204, 0.561], ["O", 0.2485, 0.72, 0.3412], ["O", 0.4274, 0.6429, 0.619], ["Si", 0.5889, 0.9708, 0.6797], ["Ga", 0.7712, 0.3889, 0.8399], ["Ga", 0.9049, 0.1219, 0.3372], ["O", 0.9416, 0.1755, 0.879], ["Ga", 0.1655, 0.8876, 0.6685], ["Ga", 0.945, 0.7128, 0.2717], ["O", 0.8323, 0.3232, 0.3956], ["O", 0.3838, 0.5601, 0.8062], ["Ga", 0.1919, 0.8545, 0.4543], ["O", 0.0587, 0.7211, 0.6691], ["O", 0.7782, 0.6724, 0.5146], ["O", 0.7919, 0.8797, 0.7241], ["O", 0.3167, 0.3859, 0.5969], ["O", 0.2146, 0.7264, 0.4472], ["Ga", 0.7239, 0.3008, 0.5464], ["Ga", 0.6251, 0.873, 0.3597], ["O", 0.2785, 0.9584, 0.4011], ["O", 0.0867, 0.2296, 0.526], ["Ga", 0.0409, 0.0672, 0.6608], ["Ga", 0.6722, 0.734, 0.4917], ["Ga", 0.2339, 0.1731, 0.8049], ["Ga", 0.9218, 0.1973, 0.5364], ["Ga", 0.3283, 0.2437, 0.6028], ["O", 0.3747, 0.2564, 0.3954], ["O", 0.015, 0.8096, 0.4391], ["Ga", 0.9946, 0.9367, 0.4695], ["N", 0.7277, 0.395, 0.4945], ["O", 0.6058, 0.1417, 0.3674], ["N", 0.4939, 0.1317, 0.7464], ["O", 0.4287, 0.2221, 0.3055], ["Ga", 0.8465, 0.7898, 0.5652], ["Ga", 0.931, 0.3717, 0.7566], ["O", 0.4533, 0.8562, 0.5575], ["N", 0.859, 0.1345, 0.5982], ["Ga", 0.5575, 0.0313, 0.4171], ["N", 0.7914, 0.2737, 0.7958], ["O", 0.7942, 0.5851, 0.2859], ["Ga", 0.3849, 0.6785, 0.3785], ["O", 0.498, 0.6713, 0.5061], ["Ga", 0.5386, 0.1716, 0.6235], ["Ga", 0.9735, 0.5871, 0.8752], ["O", 0.134, 0.655, 0.8405], ["Ga", 0.5138, 0.2807, 0.7199], ["O", 0.8411, 0.5665, 0.4271], ["O", 0.2546, 0.9377, 0.5127], ["N", 0.2296, 0.0807, 0.241], ["O", 0.9823, 0.5411, 0.7485], ["Si", 0.0982, 0.6496, 0.3264], ["Ga", 0.9148, 0.642, 0.766], ["O", 0.0182, 0.6949, 0.361], ["N", 0.5397, 0.7019, 0.357], ["O", 0.8226, 0.8978, 0.4665], ["N", 0.0596, 0.0667, 0.7994], ["Ga", 0.1618, 0.2964, 0.3143], ["Ga", 0.0077, 0.3939, 0.3827], ["O", 0.4884, 0.6699, 0.8907], ["Ga", 0.2413, 0.0935, 0.3965], ["N", 0.0003, 0.1731, 0.6979], ["O", 0.6314, 0.8848, 0.647], ["O", 0.0678, 0.7942, 0.7818], ["Si", 0.5121, 0.6117, 0.8413], ["O", 0.9179, 0.9222, 0.8941], ["O", 0.9105, 0.0613, 0.3984], ["O", 0.3516, 0.9789, 0.2958], ["Ga", 0.9416, 0.0344, 0.847], ["Ga", 0.7035, 0.5263, 0.4748], ["O", 0.2536, 0.057, 0.7611], ["Ga", 0.8742, 0.8085, 0.683], ["N", 0.2625, 0.3211, 0.7731], ["Ga", 0.3329, 0.8939, 0.3509], ["N", 0.105, 0.4047, 0.6112], ["O", 0.2509, 0.9385, 0.6096], ["Ga", 0.6236, 0.609, 0.376], ["Ga", 0.1364, 0.3118, 0.732], ["O", 0.8524, 0.5634, 0.8251], ["H", 0.192, 0.456, 0.2447], ["H", 0.5299, 0.3178, 0.2486], ["H", 0.0976, 0.4502, 0.2884], ["H", 0.2353, 0.0424, 0.2091], ["H", 0.535, 0.7601, 0.8939], ["H", 0.6627, 0.0831, 0.9082], ["H", 0.0214, 0.2532, 0.886], ["H", 0.2442, 0.3716, 0.9033]]}, "definitions": "The barrier for holes is the channel's valence edge less the insulator's, and that for electrons is the insulator's conduction edge less the channel's. By our own rule, the glass's valence edge passes over one filled level for every 20 anions, which in oxides usually puts it 0.2 to 0.7 eV under the highest, and with nitrogen can put it further. Its conduction edge passes over up to as many empty levels that are spread over fewer than ten atoms.", "run_times": ["r²SCAN and HSE06 on the channel in our DFT code, 2 runs (3 to 12 atoms): 17 to 235 s each on 16 vCPUs (AMD EPYC, Intel Xeon).", "melt, quench and vibrations of the glass with PET-MAD, 6 runs (125 atoms): 1,916 to 2,799 s each on 4 vCPUs (AMD EPYC).", "r²SCAN relaxation of the glass in our DFT code, 6 runs (125 atoms): 270 to 774 s each on 16 vCPUs (AMD EPYC, Intel Xeon).", "levels of the glass in our DFT code, once with HSE06 and twice with dielectric-dependent PBE0, 6 runs (125 atoms): 382 to 780 s each on 16 vCPUs (AMD EPYC).", "melt and quench of the film with PET-MAD, 16 runs (183 atoms): 1,636 to 3,829 s each on 4 vCPUs (AMD EPYC, Intel Xeon).", "relaxation of the sheet on the film with PET-MAD and D3, 16 runs (219 atoms): 461 to 968 s each on 4 vCPUs (AMD EPYC, Intel Xeon).", "r²SCAN+rVV10 relaxation of the stack in our DFT code, 16 runs (219 atoms): 124 to 299 s each on 16 vCPUs (AMD EPYC, Intel Xeon)."]}